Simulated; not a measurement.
{"material": "A free film of tetragonal (P4₂/nmc) HfO2 with (101) faces, 6 layers of cations thick, at its crystal's own lattice, bare, doped with 1 × (2 Dy for Hf and 1 O vacancy) in the cell", "series": ["A free film of tetragonal (P4₂/nmc) HfO2 with (101) faces, 6 layers of cations thick, at its crystal's own lattice, bare, doped with 1 × (a dopant's neutral group) in the cell. What changes is the dopant.", "A free film of HfO2, 6 layers of cations thick, with 4 in each, at its crystal's own lattice, doped with 1 × (2 Dy for Hf and 1 O vacancy) in the cell. What changes is the phase and its face.", "A free film of a compound in the phase tetragonal (P4₂/nmc) with (101) faces, 6 layers of cations thick, at its crystal's own lattice, bare, doped with 1 × (2 Dy for the host's cation and 1 O vacancy) in the cell. What changes is the compound."], "method": "Plane-wave PAW DFT in VASP 6.6.1, with static nuclei and a 600 eV cutoff, on a neutral periodic film of Hf22Dy2O47 with 14 Å of vacuum and a dipole correction. It was cut from the crystal's r²SCAN+rVV10 structure (indexed on a cell of 3.565, 3.565 and 5.157 Å at 90.0°, 90.0° and 90.0°), with a face of 7.131 × 7.212 Å at 60.4°. The 4f shell of Dy is held in the core. Energies are on a 1×2 k-mesh that is shifted off Γ. Levels are on a 2×2 one with Γ, which can miss a band's edge, and so are HSE06's energies, as differences from r²SCAN+rVV10's. One-shot HSE06 is HSE06's energy and levels on r²SCAN+rVV10's orbitals, without self-consistency. There is no vibrational energy, substrate or electrode. The cell has 24 cation sites, 4 in each layer, so the dopants aren't dilute. At each depth the learned potential PET-MAD, with an electrostatic term of ours, searched their sites and surroundings, from the undoped film's r²SCAN+rVV10 structure. The dopants stay in the named layers of cations, or for an anion beside them, and anything that only balances their charge may lie about a layer further. The middle is only 2 layers under a face's, so it isn't the bulk. It is both central layers, which dopants may share, so the sign of the vacuum's step there can depend on which the search took. r²SCAN+rVV10 relaxed the lowest few, with every atom free and steps from PET-MAD, and the other functionals' values are single points on the lowest that keeps the phase, or failing that the lowest. For the solution energy the undoped film takes up 2 cations of bixbyite Dy2O3 and gives off 2 cations of monoclinic HfO2. By our own mark, a doped film keeps its phase if the bonds of the half of its cations that lie furthest from the dopants are, as vectors, within 0.16 Å of the undoped film's on average.", "known_errors": ["r²SCAN+rVV10's segregation energies, against 4 estimated from annealed surfaces (Y in ZrO2 and Al2O3, Ca in MgO and Mg in Al2O3): 143% off on average (our mark is 50%), and 3 are too large in size; 4 of 4 have the right sign. This missed our marks. Their trends across dopants, and the solution energies, are unchecked.", "The crystals' ionisation energies in HSE06, one-shot or self-consistent, against 9 from photoemission on oxides and GaN: 7% off on average (our mark is 10%), and 3 are too large in size; the changes between them are 71% off (mark 50%), and 24 of 27 go the right way. This missed our marks.", "A search with twice the effort, from another seed, found a lower form, by over 0.05 eV a cell, in 3 of 35 of the dopants' depths that keep their phase. The largest gain was 1.05 eV a cell, or 70% of their mean solution energy.", "In PBEsol, Quantum ESPRESSO's energies for each area differ from VASP's by 1.1% on average, in 82 of our bare films.", "On average over the 348 of our bare HfO2 films that had both, one-shot HSE06 differs from self-consistent HSE06 by 0.3% in the energy for each area, +0.05 eV (+0.6%) in the ionisation energy and +0.13 eV (+2.5%) in the gap.", "Another code, our DFT code, with its own PAW files, puts the polar, antipolar and tetragonal crystals' r²SCAN+rVV10 energies over the monoclinic's within 2.1 meV per cation of VASP's, and within 3.5%.", "A dopant's own empty level may be further off. One-shot gaps are wider than self-consistent ones by 10% in TiO2, 32% in CeO2, and within 5% of them in our other compounds that had both.", "A doped film often has several nearly tied forms, and which is lowest can change the vacuum's step by 1 eV, or as much as its whole size."], "doubts": ["Some of these results are doubtful; see the notes after them."], "thickness_at_the_crystal's_density_nm": 1.76, "segregation_energy_eV_per_Dy": {"about": "The film's energy with the dopants there, over that with them in its middle.", "in the top layer": {"r²SCAN+rVV10": -0.678, "r²SCAN": -0.649, "PBEsol": -0.563, "LDA": -0.592, "one-shot HSE06": -0.631, "methods_agree_on_the_sign": "yes"}, "in the second layer": {"r²SCAN+rVV10": -0.493, "r²SCAN": -0.493, "PBEsol": -0.475, "LDA": -0.489, "one-shot HSE06": -0.504, "methods_agree_on_the_sign": "yes"}}, "about_the_edges": "Against the vacuum beside each face. The film's own edges are its last filled and first empty levels, wherever in the film they lie.", "the_undoped_film's_own_edges_eV": {"r²SCAN+rVV10": {"top": {"ionisation_energy": 7.16, "electron_affinity": 2.4}, "bottom": {"ionisation_energy": 7.15, "electron_affinity": 2.4}, "gap": 4.76}, "one-shot HSE06": {"top": {"ionisation_energy": 7.91, "electron_affinity": 1.93}, "bottom": {"ionisation_energy": 7.9, "electron_affinity": 1.93}, "gap": 5.97}}, "about_the_sites": "Coordinations are Hoppe's effective ones, with their weighted bond lengths, and charges are Bader's. A vacancy's place is the undoped film's O site that is left over when the others are paired with the doped film's anions. Those often move so that two or more sites share the vacancy, and another of them, a few Å away, could then as well have been given.", "with_the_dopants": {"in the top layer": {"search": "PET-MAD relaxed 914 starts, of which 445 left the phase, and r²SCAN+rVV10 relaxed 5. Of PET-MAD's starts, 8 came from the forms that like dopants or hosts take. The others ended -0.85 (out of the phase), -0.84 (out of the phase), -0.84 (out of the phase) and -0.20 (out of the phase) eV from this one.", "r²SCAN+rVV10_change_in_the_bonds_far_from_them_A": 0.02, "that_change_in_each_layer_from_the_top_A": [0.4, 0.43, 0.11, 0.04, 0.01, 0.02], "solution_energy_eV_per_Dy": {"r²SCAN+rVV10": -0.875, "r²SCAN": -0.869, "PBEsol": -0.795, "LDA": -0.834, "one-shot HSE06": -0.877, "methods_agree_on_the_sign": "yes"}, "change_from_the_undoped_film_in_the_top's_vacuum_over_the_bottom's_eV": {"r²SCAN+rVV10": -0.08, "r²SCAN": -0.08, "PBEsol": -0.12, "LDA": -0.13}, "the_film's_own_edges_eV": {"r²SCAN+rVV10": {"top": {"ionisation_energy": 6.95, "electron_affinity": 2.49}, "bottom": {"ionisation_energy": 7.04, "electron_affinity": 2.58}, "gap": 4.46}, "one-shot HSE06": {"top": {"ionisation_energy": 7.71, "electron_affinity": 2.02}, "bottom": {"ionisation_energy": 7.79, "electron_affinity": 2.11}, "gap": 5.68}}, "r²SCAN+rVV10_sites": [{"what": "Dy", "depth_under_the_top_layer_A": 0.06, "coordination": 6.5, "bond_A": 2.335, "bader_charge_e": 2.15}, {"what": "Dy", "depth_under_the_top_layer_A": 0.06, "distances_to_those_before_A": [3.49], "coordination": 6.4, "bond_A": 2.333, "bader_charge_e": 2.14}, {"what": "O vacancy", "depth_under_the_top_layer_A": 2.11, "distances_to_those_before_A": [4.05, 4.06]}]}, "in the second layer": {"search": "PET-MAD relaxed 805 starts, of which 247 left the phase, and r²SCAN+rVV10 relaxed 4. Of PET-MAD's starts, 9 came from the forms that like dopants or hosts take. The others ended -0.48 (out of the phase), +0.00 and +0.00 eV from this one.", "r²SCAN+rVV10_change_in_the_bonds_far_from_them_A": 0.03, "that_change_in_each_layer_from_the_top_A": [0.52, 0.32, 0.11, 0.06, 0.03, 0.02], "solution_energy_eV_per_Dy": {"r²SCAN+rVV10": -0.69, "r²SCAN": -0.712, "PBEsol": -0.707, "LDA": -0.732, "one-shot HSE06": -0.751, "methods_agree_on_the_sign": "yes"}, "change_from_the_undoped_film_in_the_top's_vacuum_over_the_bottom's_eV": {"r²SCAN+rVV10": -1.13, "r²SCAN": -1.13, "PBEsol": -1.04, "LDA": -1.03}, "the_film's_own_edges_eV": {"r²SCAN+rVV10": {"top": {"ionisation_energy": 6.02, "electron_affinity": 1.86}, "bottom": {"ionisation_energy": 7.16, "electron_affinity": 2.99}, "gap": 4.16}, "one-shot HSE06": {"top": {"ionisation_energy": 6.77, "electron_affinity": 1.6}, "bottom": {"ionisation_energy": 7.9, "electron_affinity": 2.73}, "gap": 5.17}}, "r²SCAN+rVV10_sites": [{"what": "Dy", "depth_under_the_top_layer_A": 2.94, "coordination": 7.6, "bond_A": 2.323, "bader_charge_e": 2.13}, {"what": "Dy", "depth_under_the_top_layer_A": 2.98, "distances_to_those_before_A": [3.59], "coordination": 7.6, "bond_A": 2.31, "bader_charge_e": 2.13}, {"what": "O vacancy", "depth_under_the_top_layer_A": 0.76, "distances_to_those_before_A": [4.02, 4.17]}]}, "in the middle": {"search": "PET-MAD relaxed 601 starts, of which 576 left the phase, and r²SCAN+rVV10 relaxed 4. Of PET-MAD's starts, 11 came from the forms that like dopants or hosts take. The others ended -0.78 (out of the phase), +0.00 and +0.11 (out of the phase) eV from this one.", "r²SCAN+rVV10_change_in_the_bonds_far_from_them_A": 0.13, "that_change_in_each_layer_from_the_top_A": [0.36, 0.53, 0.36, 0.11, 0.03, 0.02], "solution_energy_eV_per_Dy": {"r²SCAN+rVV10": -0.197, "r²SCAN": -0.219, "PBEsol": -0.232, "LDA": -0.243, "one-shot HSE06": -0.247, "methods_agree_on_the_sign": "yes"}, "change_from_the_undoped_film_in_the_top's_vacuum_over_the_bottom's_eV": {"r²SCAN+rVV10": -0.41, "r²SCAN": -0.41, "PBEsol": -0.37, "LDA": -0.36}, "the_film's_own_edges_eV": {"r²SCAN+rVV10": {"top": {"ionisation_energy": 6.75, "electron_affinity": 2.35}, "bottom": {"ionisation_energy": 7.16, "electron_affinity": 2.76}, "gap": 4.4}, "one-shot HSE06": {"top": {"ionisation_energy": 7.5, "electron_affinity": 1.95}, "bottom": {"ionisation_energy": 7.9, "electron_affinity": 2.35}, "gap": 5.55}}, "r²SCAN+rVV10_sites": [{"what": "Dy", "depth_under_the_top_layer_A": 5.81, "coordination": 7.3, "bond_A": 2.31, "bader_charge_e": 2.13}, {"what": "Dy", "depth_under_the_top_layer_A": 5.81, "distances_to_those_before_A": [3.52], "coordination": 7.3, "bond_A": 2.31, "bader_charge_e": 2.13}, {"what": "O vacancy", "depth_under_the_top_layer_A": 3.57, "distances_to_those_before_A": [4.07, 4.07]}]}}, "r²SCAN+rVV10_structure_with_the_dopants_in_the_top_layer": {"cell_A": [[7.131, 0.0, 0.0], [3.565, 6.269, 0.0], [0.0, 0.0, 30.4]], "fractional_positions": {"O": "0.6148 0.2767 0.7699; 0.1330 0.7250 0.7669; 0.6509 0.7237 0.7665; 0.1083 0.2903 0.7544; 0.7934 0.9210 0.7128; 0.3167 0.8728 0.7060; 0.3313 0.4450 0.7035; 0.7281 0.4426 0.7031; 0.9570 0.5912 0.6665; 0.4721 0.0815 0.6589; 0.9530 0.0811 0.6586; 0.1221 0.2625 0.6193; 0.5832 0.3392 0.6175; 0.6129 0.7264 0.6173; 0.1669 0.7262 0.6173; 0.7763 0.9525 0.5780; 0.2796 0.9473 0.5696; 0.8145 0.3980 0.5634; 0.2937 0.3979 0.5634; 0.4496 0.6066 0.5270; 0.9370 0.6326 0.5245; 0.9648 0.0543 0.5175; 0.4865 0.0548 0.5174; 0.1127 0.2793 0.4776; 0.6132 0.2809 0.4773; 0.6402 0.7174 0.4698; 0.1481 0.7183 0.4695; 0.7834 0.9384 0.4306; 0.2806 0.9457 0.4297; 0.3103 0.3823 0.4210; 0.8132 0.3828 0.4208; 0.9513 0.6051 0.3815; 0.4499 0.6046 0.3815; 0.9786 0.0457 0.3737; 0.4812 0.0468 0.3734; 0.1190 0.2669 0.3331; 0.6186 0.2696 0.3326; 0.6472 0.7131 0.3252; 0.1457 0.7135 0.3249; 0.2887 0.9302 0.2871; 0.7863 0.9320 0.2866; 0.3150 0.3742 0.2795; 0.8161 0.3753 0.2793; 0.4564 0.5926 0.2364; 0.9558 0.5951 0.2361; 0.9814 0.0474 0.2303; 0.4776 0.0476 0.2301", "Hf": "0.4636 0.5806 0.7458; 0.9527 0.6060 0.7387; 0.8014 0.9031 0.6451; 0.2828 0.9409 0.6403; 0.2886 0.4128 0.6399; 0.8048 0.4126 0.6397; 0.6256 0.2549 0.5463; 0.1301 0.7525 0.5463; 0.6236 0.7527 0.5462; 0.1294 0.2475 0.5438; 0.9610 0.5844 0.4503; 0.4641 0.5780 0.4495; 0.9600 0.0831 0.4492; 0.4630 0.0831 0.4492; 0.2994 0.9073 0.3546; 0.8005 0.9050 0.3538; 0.2963 0.4121 0.3525; 0.7975 0.4120 0.3524; 0.6358 0.2339 0.2605; 0.1386 0.2284 0.2602; 0.6310 0.7449 0.2571; 0.1303 0.7446 0.2570", "Dy": "0.4602 0.0966 0.7382; 0.9491 0.0981 0.7381"}}, "notes_on_the_results": {"doubts": ["The film with the dopants in the top layer is only metastable. Another, in which the bonds far from them change by 0.49 Å, lies 0.85 eV a cell lower in r²SCAN+rVV10. No barrier towards the lower film was calculated, so this one may only rest on a shoulder on the way there.", "The film with the dopants in the second layer is only metastable. Another, in which the bonds far from them change by 0.49 Å, lies 0.48 eV a cell lower in r²SCAN+rVV10. No barrier towards the lower film was calculated, so this one may only rest on a shoulder on the way there.", "PET-MAD hasn't shown that the film with the dopants in the second layer returns to its phase with the host's own atoms put back, so its values may include a lasting rearrangement of the host.", "The film with the dopants in the middle is only metastable. Another, in which the bonds far from them change by 0.51 Å, lies 0.78 eV a cell lower in r²SCAN+rVV10. No barrier towards the lower film was calculated, so this one may only rest on a shoulder on the way there.", "With the dopants in the middle, the bonds of a face's layer change by 0.36 Å, though the film passes our mark, so the values that count from it include that rearrangement.", "The undoped film may have such a lower form too, whether or not its own record has found one, so this doesn't show that the dopants cause it."]}, "run_times": ["a crystal's r²SCAN+rVV10 relaxation in VASP, with steps from PET-MAD (12 atoms): 264 s on 8 vCPUs (AMD EPYC).", "a search of the faces with the learned potential PET-MAD, 2 runs (72 atoms): 217 to 561 s each on 16 vCPUs (AMD EPYC).", "a film's r²SCAN+rVV10 relaxation in VASP, with steps from PET-MAD, 17 runs (71 to 72 atoms): 610 to 2,276 s each on 16 vCPUs (AMD EPYC, Intel Xeon).", "a search of the dopants' sites with the learned potential PET-MAD, 12 runs (71 atoms): 339 to 1,004 s each on 32 vCPUs (AMD EPYC, Intel Xeon).", "a search of the dopants' sites with the learned potential PET-MAD, 6 runs (71 atoms): 92 to 247 s each on 8 vCPUs (AMD EPYC, Intel Xeon).", "a film's single points in VASP, in r²SCAN+rVV10, r²SCAN, PBEsol and the LDA, with Bader's charges by critic2, 4 runs (71 to 72 atoms): 1,485 to 1,778 s each on 16 vCPUs (AMD EPYC, Intel Xeon).", "a film's one-shot HSE06 single point in VASP, after one in r²SCAN+rVV10, 4 runs (71 to 72 atoms): 929 to 1,115 s each on 32 vCPUs (AMD EPYC, Intel Xeon).", "a crystal's single points in VASP, in r²SCAN+rVV10, r²SCAN, PBEsol and the LDA, with Bader's charges by critic2 (12 atoms): 244 s on 8 vCPUs (AMD EPYC).", "a crystal's one-shot HSE06 single point in VASP, after one in r²SCAN+rVV10, 2 runs (12 atoms): 135 to 234 s each on 8 vCPUs (AMD EPYC).", "a crystal's r²SCAN+rVV10 relaxation in VASP, with steps from PET-MAD (40 atoms): 1,267 s on 32 vCPUs (AMD EPYC).", "a crystal's single points in VASP, in r²SCAN+rVV10, r²SCAN, PBEsol and the LDA, with Bader's charges by critic2 (40 atoms): 959 s on 32 vCPUs (AMD EPYC).", "a crystal's one-shot HSE06 single point in VASP, after one in r²SCAN+rVV10 (40 atoms): 562 s on 16 vCPUs (AMD EPYC).", "a crystal's r²SCAN+rVV10 relaxation in VASP, with steps from PET-MAD (12 atoms): 473 s on 16 vCPUs (AMD EPYC).", "a crystal's single points in VASP, in r²SCAN+rVV10, r²SCAN, PBEsol and the LDA, with Bader's charges by critic2 (12 atoms): 176 s on 16 vCPUs (AMD EPYC)."]}